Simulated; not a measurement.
{"formula": "InBr", "space_group": "Cmcm", "property": "orbital make-up of the electronic states", "method": {"name": "r²SCAN+rVV10, with Löwdin's projections of the states", "program": "our DFT code", "known_error": "In our tests on 61 crystals, our DFT code and VASP agreed within 0.05 eV on a centre and 1 point on a share nine times in ten, but another choice of orbitals often changes a share by 10 to 60% of itself, and typically moves a centre by 0.1 eV, or by 0.3 for an early metal's d and 0.7 for a metal's p."}, "notes": ["Our DFT code projects the states on free atoms' orbitals, made orthogonal by Löwdin's method, and our own script averages over energy, so counts and shares are approximate.", "A shell's centre is the mean energy of the middle 80% of its filled states, over all its element's atoms, and its marks are the means around their 10% and 90% points. Its count includes its share of the bonds, so a formally empty shell has one too.", "Energies are from the valence-band top, and states are counted down to −17 eV. A shell may have gaps between its marks, so its centre is a mean and needn't be a level. Weight in a distant band can pull a mark far out, and the centre too.", "The shares of the highest filled and the lowest empty state are means over any states that are degenerate with them. Those within 0.3 eV can differ, since a flatter band nearby can outweigh that state.", "The rest of the states lies in shells that aren't named, such as most elements' outer s, or in no orbital, as between the atoms.", "These states are calculated without spin–orbit coupling, which would split Br 4p and In 5p."], "caution": "The crystal's structure or ground state is in some doubt; see the notes after the results.", "structure": {"cell": {"a": 4.514, "b": 12.203, "c": 4.518}, "sites": [["In", "4c", 0, 0.1041, 0.25], ["Br", "4c", 0, 0.3482, 0.25]], "relaxed_in": "r²SCAN+rVV10", "starting_structure": "a measured one from the Crystallography Open Database"}, "values": {"filled_shells": {"In 5s": {"electrons_per_atom": 1.7, "centre_eV": -3.49, "lower_mark_eV": -6.1, "upper_mark_eV": -0.9}, "In 5p": {"electrons_per_atom": 1.0, "centre_eV": null, "lower_mark_eV": null, "upper_mark_eV": -1.7}, "Br 4p": {"electrons_per_atom": 5.3, "centre_eV": -3.45, "lower_mark_eV": -5.3, "upper_mark_eV": -1.7}}, "shares_within_0.3_eV_of_the_valence_band_top_percent": {"In 5s": 64, "Br 4p": 30, "In 5p": 4, "the rest": 1}, "shares_within_0.3_eV_of_the_conduction_band_bottom_percent": {"In 5p": 75, "Br 4p": 6, "In 5s": 5, "the rest": 14}, "shares_of_the_highest_filled_state_percent": {"In 5s": 67, "Br 4p": 32, "the rest": 1}, "shares_of_the_lowest_empty_state_percent": {"In 5p": 80, "In 5s": 2, "Br 4p": 2, "the rest": 16}}, "ground_state": {"method": "r²SCAN+rVV10", "program": "our DFT code", "energy_above_hull_meV_per_atom": 0, "magnetic_order": "none"}, "notes_on_the_results": {"notes": ["Part of In 5p lies far down, among the s bands, which pull its lower mark down to −15.2 eV, and can pull its centre too, which comes out at −4.99 eV, so neither is given as a value.", "The remaining notes are on the crystal's structure and ground state.", "The crystal's strongest bonds, judged by their lengths, formed separate groups or atoms before its relaxation, and now form a three-dimensional network.", "Only estimates put some other structures of this formula higher, so one may still be lower. They rest partly on a stored DFT result in VASP's r²SCAN, shifted by a fit to the scale of our DFT code's r²SCAN+rVV10, and partly on a structure that a learned potential relaxed, and DFT didn't.", "At its size, the gap in r²SCAN+rVV10 is typically 20 to 40% too narrow, by our tests, and can be under half the real one."]}, "run_times": {"this_property": ["Our DFT code, r²SCAN+rVV10 single point with density of states (4 atoms, 6×6×6 k-mesh, 2,028-point k-mesh for the density of states): 9 s on 16 vCPUs (AMD EPYC)."]}}